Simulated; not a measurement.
{"formula": "V4ReRu", "space_group": "P4/mmm", "property": "electric field gradients and quadrupole couplings", "method": {"name": "r²SCAN", "program": "dft", "known_error": "In our tests on 74 crystals, 83 quadrupole couplings of various elements lay typically 10% from the measured ones, and within 25% four times in five, though small ones can be far off."}, "notes": ["The gradients are for atoms at rest. Vzz is the tensor's principal value of largest size. A coupling is the size of eQVzz/h, for the isotope's tabulated quadrupole moment Q (Stone, IAEA, INDC(NDS)-0833, 2021). A site's number counts its element's sites in the structure's order. The gradients are calculated with harder PAW data than usual, which can change the gradients at elements other than Re by about a tenth.", "Spin–orbit coupling is left out, which can move the gradients at and beside Re. In our tests it moved some heavy elements' by next to nothing, and Bi's in Bi₂Se₃ by over half."], "caution": "Some of these results are doubtful; see the notes after them.", "values": {"sites": {"V1": {"Vzz_1e21_V_per_m2": 0.03}, "V2": {"Vzz_1e21_V_per_m2": 1.13, "asymmetry": 0.0, "isotope": "51V", "quadrupole_coupling_size_MHz": 1.41, "highest_NQR_line_MHz": 0.303}, "Re": {"Vzz_1e21_V_per_m2": -0.46, "asymmetry": 0.0, "Vzz_axis": "along c", "isotope": "187Re", "quadrupole_coupling_size_MHz": 21.4, "highest_NQR_line_MHz": 6.42}, "Ru": {"Vzz_1e21_V_per_m2": -3.55, "asymmetry": 0.0, "isotope": "101Ru", "quadrupole_coupling_size_MHz": 39.5, "highest_NQR_line_MHz": 11.8}}}, "structure": {"cell": {"a": 2.982, "c": 9.026}, "sites": [["V", "2g", 0, 0, 0.3326], ["V", "2h", 0.5, 0.5, 0.1677], ["Re", "1a", 0, 0, 0], ["Ru", "1d", 0.5, 0.5, 0.5]], "relaxed_in": "r²SCAN", "starting_structure": "a calculated one from the Open Quantum Materials Database"}, "ground_state": {"method": "r²SCAN", "program": "dft", "energy_above_hull_meV_per_atom": 0, "magnetic_order": "none"}, "notes_on_the_results": {"notes": ["By Löwdin's projections, Re's d orbitals hold 6.07 electrons, and dxy + dx²−y² − (dxz + dyz)/2 − dz² is −0.01, with z along the axis of Vzz. These counts move charge from anions to cations, so they compare only between sites with like neighbours, and to about 0.03 electron. A positive imbalance makes Vzz more positive, but uneven p orbitals, which aren't counted, often outweigh it.", "At V1, V2 and Ru, a coarser mesh of k-points may change the gradient by up to a quarter, or by 0.04 × 10²¹ V/m² where it is small.", "At V1 the asymmetry comes out as 0.00, and 51V's coupling and highest NQR line as 0.044 and 0.009 MHz. Only Vzz is given as a value, and it shows only that the gradient is near zero, since in a metal so small a one may be mostly the k-mesh's noise."]}, "run_times": {"this_property": ["r²SCAN single point with electric field gradients (6 atoms, 4,704 k-points, 800 eV cutoff): 68 s on 16 vCPUs (Intel Xeon).", "r²SCAN single point with electric field gradients (6 atoms, 2,250 k-points, 800 eV cutoff): 60 s on 4 vCPUs (Intel Xeon).", "r²SCAN single point (6 atoms, 1,152 k-points): 17 s on 4 vCPUs (Intel Xeon).", "Together these used 23 vCPU-minutes."]}}